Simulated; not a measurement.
{"material": "amorphous C₈₂Si₁₈ at 2.842 g/cm³", "family": "covalent amorphous films", "design": {"base": "C", "second": "Si", "second_percent": 18, "third": null, "third_percent": 0, "fourth": null, "fourth_percent": 0, "packing": 95}, "nominal_atomic_percent": {"C": 82.0, "Si": 18.0}, "method": "One cell of this glass, which learned potentials quenched from the melt and DFT then relaxed. One cell's values scatter about the glass's. Springs hindered gas molecules from forming while it was hot, and where there is Si they also hinder any O from bonding to C or H. The density is an input. So fast a quench leaves far more dangling bonds than a real film has, and the composition may really crystallise or unmix. VASP then calculated the cells in r²SCAN+rVV10 at one k-point, without spin. A cell counts as relaxed if no force is over 0.15 eV/Å. A learned potential proposes how the ions follow a strain or a field, and directions in which it slides are pinned. That can leave one cell's modulus a fifth too high. The moduli are Voigt's averages, an upper bound. Neighbours are counted within 0.4 Å of the sum of their covalent radii but not across four-membered rings, and their means are over the atoms other than hydrogen. The mean bond length averages each kind of bond's median, and leaves out bonds to hydrogen. The formation energy is from the elements' crystals and molecules, whose runs had their own cutoff and k-meshes, with no correction. The electrons' responses are plain r²SCAN's. The spectrum is of independent electrons on a finer mesh, with the empty bands raised by HSE06's shift. The index is at 633 nm, from ε∞ in a finite field, with that spectrum's dispersion. A defect's absorption can pull a cell's index below √ε∞.", "check_against_measurements": {"summary": "Against measurements on deposited films, at their measured densities, this method's mean error, and its root-mean-square error in a change, were: Young's modulus 15% high and 31% (9 cases, and 4 with no value); index 31% high and 76% (10 cases, and 7 with no value); dielectric constant κ 4% low and 23% (13 cases, and 1 with no value). Over amorphous materials of all sorts, they were 1% high and 2% for 50 bond lengths, and 1% high and 13% for 53 coordination numbers. The index did no better than predicting no change. No formation energy or thermal conductivity was compared.", "properties": {"Young's modulus": {"bar": "missed, with an error in a change of 31%, against a bar of 22% and 143% for predicting no change", "least_change_taken_as_resolved": "37%"}, "dielectric constant κ": {"bar": "missed, with an error in a change of 23%, against a bar of 15% and 40% for predicting no change", "least_change_taken_as_resolved": "27%"}, "mean bond length": {"bar": "missed, with an error in a change of 2.7% among films, against a bar of 2% and 22% for predicting no change", "least_change_taken_as_resolved": "4%"}, "mean coordination number": {"bar": "missed, with an error in a change of 13% (15% among films), against a bar of 10% and 69% for predicting no change", "least_change_taken_as_resolved": "17%"}}, "failed": {"refractive index": "an error in a change of 76%, against a bar of 3.5% and 18% for predicting no change"}}, "atoms_in_the_cell": {"C": 82, "Si": 18}, "density_g_per_cm3": 2.842, "youngs_modulus_gpa": 367.335, "mean_coordination": 3.6, "mean_bond_length_angstrom": 1.672, "formation_energy_ev_per_atom": 0.567, "pressure_gpa": 2.573, "bulk_modulus_gpa": 229.934, "shear_modulus_gpa": 148.871, "hse06_gap_between_levels_at_gamma_ev": 0.345, "failures": ["It gave no response to a field. The electrons didn't reach self-consistency."], "structure_from_the_learned_potential": {"cubic_cell_side_angstrom": 9.549, "positions_angstrom": {"C": [[3.652, 4.299, 8.768], [2.218, 8.637, 4.115], [3.052, 1.593, 4.865], [3.48, 5.206, 6.004], [0.683, 4.358, 8.162], [4.007, 3.965, 6.047], [5.064, 1.199, 3.365], [1.975, 8.434, 1.226], [2.54, 0.103, 8.29], [3.533, 0.941, 3.592], [0.76, 2.099, 4.133], [0.517, 2.232, 7.08], [9.044, 2.299, 4.738], [4.649, 8.355, 3.28], [9.505, 9.063, 4.788], [1.38, 3.399, 1.403], [6.298, 4.793, 5.122], [8.337, 5.981, 4.191], [5.648, 9.436, 2.88], [8.642, 5.151, 5.45], [0.616, 6.759, 8.204], [8.836, 2.38, 6.122], [2.505, 2.745, 2.161], [7.261, 5.135, 7.71], [1.451, 7.614, 6.084], [6.023, 0.997, 9.427], [6.822, 2.736, 1.635], [3.355, 2.167, 9.432], [0.092, 6.275, 3.563], [7.399, 4.537, 6.253], [0.928, 5.693, 0.879], [1.741, 3.053, 6.321], [5.108, 3.775, 5.044], [6.642, 2.32, 7.581], [7.114, 4.371, 8.82], [2.096, 4.952, 3.188], [5.933, 7.329, 0.142], [7.814, 1.862, 2.465], [3.418, 2.991, 8.304], [1.244, 4.451, 6.697], [0.51, 3.046, 8.52], [2.399, 1.272, 2.444], [1.988, 2.653, 4.75], [0.71, 5.505, 9.036], [3.612, 1.541, 6.084], [3.196, 5.455, 8.211], [8.143, 9.029, 4.615], [7.485, 8.284, 5.761], [5.948, 1.032, 7.916], [7.2, 5.012, 0.581], [6.785, 3.012, 8.739], [1.404, 4.716, 1.768], [2.733, 3.567, 3.53], [4.34, 3.857, 3.651], [0.455, 4.959, 5.487], [3.711, 2.936, 1.135], [3.585, 6.767, 8.715], [7.404, 2.779, 6.393], [5.017, 6.999, 3.823], [2.381, 7.659, 5.074], [7.864, 2.543, 3.828], [0.645, 2.687, 0.369], [7.28, 6.48, 0.302], [3.213, 2.832, 6.813], [1.016, 5.442, 4.167], [6.312, 7.555, 8.192], [1.545, 6.689, 7.05], [0.995, 1.087, 3.037], [2.378, 5.476, 6.963], [7.5, 6.543, 8.245], [6.519, 2.22, 0.302], [7.169, 4.239, 1.72], [3.468, 9.051, 3.645], [8.772, 7.103, 7.704], [0.343, 8.585, 6.134], [1.02, 9.384, 3.906], [4.517, 6.701, 0.407], [4.358, 5.468, 1.208], [8.679, 7.875, 6.592], [2.735, 0.895, 9.527], [3.951, 4.323, 0.605], [2.397, 0.358, 1.225]], "Si": [[5.622, 9.127, 0.929], [0.616, 7.219, 1.932], [7.465, 9.452, 2.931], [5.097, 2.71, 2.371], [4.689, 7.603, 7.332], [9.347, 1.42, 1.43], [7.485, 4.427, 3.552], [4.232, 0.304, 7.268], [2.058, 7.919, 8.939], [8.777, 9.531, 9.175], [4.064, 5.548, 2.995], [6.641, 6.669, 4.757], [7.086, 9.142, 7.536], [6.229, 2.235, 4.854], [3.975, 6.807, 5.348], [0.836, 0.412, 7.524], [8.204, 7.928, 1.185], [3.747, 8.071, 1.482]]}}, "structure_relaxed_by_dft": {"cubic_cell_side_angstrom": 9.549, "positions_angstrom": {"C": [[3.634, 4.278, 8.774], [2.214, 8.67, 4.14], [3.051, 1.602, 4.874], [3.468, 5.207, 5.987], [0.686, 4.361, 8.142], [4.0, 3.972, 6.048], [5.061, 1.19, 3.381], [1.997, 8.399, 1.244], [2.574, 0.077, 8.306], [3.53, 0.953, 3.604], [0.761, 2.061, 4.147], [0.536, 2.229, 7.091], [9.044, 2.297, 4.743], [4.609, 8.346, 3.22], [9.491, 9.09, 4.801], [1.395, 3.395, 1.4], [6.289, 4.829, 5.137], [8.33, 6.014, 4.182], [5.629, 9.449, 2.843], [8.637, 5.154, 5.448], [0.628, 6.786, 8.238], [8.834, 2.369, 6.122], [2.502, 2.741, 2.157], [7.281, 5.131, 7.71], [1.448, 7.623, 6.089], [6.016, 0.988, 9.402], [6.821, 2.724, 1.635], [3.352, 2.143, 9.437], [0.08, 6.283, 3.547], [7.4, 4.53, 6.24], [0.925, 5.69, 0.883], [1.738, 3.056, 6.316], [5.108, 3.793, 5.034], [6.658, 2.315, 7.578], [7.137, 4.363, 8.822], [2.048, 4.926, 3.189], [5.943, 7.311, 0.15], [7.818, 1.853, 2.466], [3.388, 2.968, 8.31], [1.243, 4.458, 6.688], [0.515, 3.051, 8.513], [2.398, 1.263, 2.456], [1.999, 2.651, 4.743], [0.726, 5.52, 9.04], [3.597, 1.537, 6.099], [3.196, 5.434, 8.21], [8.128, 9.078, 4.632], [7.468, 8.316, 5.788], [5.944, 1.035, 7.902], [7.231, 5.003, 0.584], [6.797, 3.004, 8.74], [1.38, 4.705, 1.785], [2.711, 3.562, 3.524], [4.344, 3.855, 3.655], [0.455, 4.97, 5.475], [3.691, 2.917, 1.133], [3.626, 6.734, 8.697], [7.401, 2.792, 6.387], [5.024, 6.994, 3.803], [2.359, 7.643, 5.052], [7.877, 2.567, 3.822], [0.64, 2.682, 0.374], [7.291, 6.481, 0.298], [3.207, 2.829, 6.815], [1.008, 5.445, 4.168], [6.313, 7.559, 8.201], [1.574, 6.719, 7.073], [0.983, 1.086, 3.021], [2.377, 5.48, 6.96], [7.508, 6.539, 8.252], [6.537, 2.2, 0.295], [7.187, 4.222, 1.715], [3.464, 9.068, 3.69], [8.78, 7.128, 7.731], [0.339, 8.599, 6.144], [1.004, 9.423, 3.924], [4.522, 6.662, 0.398], [4.375, 5.431, 1.205], [8.678, 7.892, 6.617], [2.726, 0.878, 0.001], [3.963, 4.292, 0.604], [2.397, 0.345, 1.241]], "Si": [[5.624, 9.137, 0.909], [0.612, 7.225, 1.919], [7.441, 9.45, 2.943], [5.082, 2.696, 2.367], [4.699, 7.581, 7.32], [9.34, 1.425, 1.418], [7.495, 4.454, 3.548], [4.229, 0.292, 7.286], [2.075, 7.891, 8.926], [8.771, 0.026, 9.159], [4.081, 5.539, 2.985], [6.645, 6.721, 4.768], [7.089, 9.151, 7.551], [6.229, 2.25, 4.855], [3.972, 6.812, 5.326], [0.862, 0.409, 7.533], [8.204, 7.96, 1.144], [3.772, 8.068, 1.428]]}}, "run_times": ["melt and quenches on learned NEPs in LAMMPS, and an anneal on PET-MAD-S 1.6, 6 runs (100 atoms): 5,479 to 6,831 s each on 4 vCPUs (AMD EPYC).", "r²SCAN+rVV10 relaxation in VASP, 3 runs (100 atoms): 264 to 340 s each on 16 vCPUs (AMD EPYC, Intel Xeon).", "a step, with no result, 2 runs: 1,531 to 3,329 s each on 16 vCPUs (AMD EPYC, Intel Xeon).", "r²SCAN+rVV10 elastic constants in VASP, 3 runs (100 atoms): 440 to 724 s each on 16 vCPUs (AMD EPYC, Intel Xeon).", "HSE06 levels in VASP, 2 runs (100 atoms): 44 to 75 s each on 16 vCPUs (Intel Xeon).", "r²SCAN optical spectrum in VASP, 2 runs (100 atoms): 287 to 314 s each on 16 vCPUs (AMD EPYC)."]}